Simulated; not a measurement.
{"formula": "Cu2SnS3", "space_group": "Cc", "property": "surface energy and work function", "of": {"face": "(1 1 0)", "terminations": ["Cu, with S at 0.50 Å, Cu at 0.90 Å and S at 1.43 Å beneath it as cut", "S, with Cu at 0.78 Å beneath it as cut"]}, "method": {"name": "r²SCAN on a slab", "program": "dft", "known_error": "In our r²SCAN tests, work functions were 0.2 eV too low on average and up to 0.7 (37 faces of 16 crystals), and five elements' mean surface energies within 21% of measurement; compounds' are untested."}, "notes": ["The surface stress is rough: in our test on one face of a metal, it went from 0.8 to 1.9 N/m with the mesh and the thickness.", "The cut breaks 11.5 Cu–S (2.29 to 2.32 Å) bonds per nm², for the two new faces together.", "The slab's two sides differ, so its energy and stress are their means, and any pair of numbers is in the order of the terminations.", "The slab is bare and stoichiometric. A learned potential (PET-OMat) chose its cut and starting positions, from which r²SCAN relaxed it, with its middle held. A reconstruction may have been missed, and no other thickness was tried.", "The values leave out spin–orbit coupling.", "The remaining notes are on the crystal's structure and ground state.", "r²SCAN puts Cu's and Ag's filled d levels too high, so such a compound's gap is typically 0.6 to 1.1 eV too narrow, and can close."], "values": {"mean_surface_energy_J_per_m2": 0.44, "work_function_eV": [4.03, 5.76], "mean_tensile_surface_stress_averaged_over_directions_N_per_m": -0.1, "outer_atoms_move_out_from_slab_middle_A": [{"Cu": -0.66}, {"S": -0.02}]}, "structure": {"cell": {"a": 6.642, "b": 11.503, "c": 6.664, "beta": 109.65}, "sites": [["Cu", "4a", 0, 0.0816, 0], ["Cu", "4a", 0.0091, 0.2478, 0.4991], ["Sn", "4a", 0.0205, 0.4071, 0.0164], ["S", "4a", 0.3707, 0.0904, 0.1166], ["S", "4a", 0.3752, 0.2608, 0.6348], ["S", "4a", 0.4056, 0.4154, 0.135]], "relaxed_in": "r²SCAN", "starting_structure": "a measured one from the Crystallography Open Database", "slab": {"atoms": 24, "thickness_A": 11.0, "surface_cell": {"a": 6.64, "b": 6.66, "gamma": 99.7}}}, "ground_state": {"method": "r²SCAN", "program": "dft", "energy_above_hull_meV_per_atom": 19, "magnetic_order": "none"}, "notes_on_the_results": {"notes": ["The slab has a gap of 0.13 eV, at whose middle the Fermi level is taken.", "Another cut of this face gives 0.41 J/m², as the mean of its two sides."]}, "run_times": {"this_property": ["The learned potential PET-OMat, first guess at the structure, which DFT may not use (12 atoms): 10 s on 4 vCPUs (AMD EPYC).", "The learned potential PET-OMat, screening and relaxations of candidate slabs, 3 runs (at most 112 atoms): from 60 s (1 face) to 5.7 min (14 faces) on 16 vCPUs (AMD EPYC), summing to 8.0 min.", "r²SCAN relaxation in a fixed cell, 4 runs (cell with vacuum, 5 steps): from 2.9 min (24 atoms, 36 k-points) to 11 min (48 atoms, 18 k-points) on 16 vCPUs, summing to 25 min.", "r²SCAN single point, 8 runs: from 32 s (12 atoms, 891 k-points) to 5.8 min (48 atoms, 45 k-points, cell with vacuum) on 16 vCPUs, summing to 19 min.", "r²SCAN single point with band energies, 2 runs (cell with vacuum): 4.0 min (24 atoms, 81 k-points, bands at 20 k-points) and 17 min (48 atoms, 45 k-points, bands at 17 k-points) on 16 vCPUs (AMD EPYC).", "Together these used 19 vCPU-hours.", "These runs were for 4 cuts of its faces together."]}}